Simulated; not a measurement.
{"series": "the dangling bonds of one stack, in a stack of Si₃N₄ on Si(001)", "what_changes": "its site", "about": "These values are gathered from the members' own records, and the series may have further members that aren't given here. A pair of members is compared in the methods that have both. The methods disagree on it if two put it in opposite orders, each by more than any stated margin, and it's otherwise too close to tell if one is within that margin. Signs are counted likewise. A percentage is null where the mean size is within the margin. Agreement between methods doesn't show that they're right.", "quantities": [{"quantity": "the formation energy of charge +1, in eV, from the site with its H, with atoms exchanged with their elements and the Fermi level at the valence edge of Si", "methods_and_checks": ["Plane-wave PAW DFT, with waves that fade out about a cutoff of 510 eV and end at 561, the one k-point (¼, ¼, ¼) and 0.01 eV of Gaussian smearing. The meta-GGA r²SCAN and the screened hybrid HSE06 each relaxed all the atoms, at a fixed lattice. Each cell is a periodic stack of 200 to 350 atoms or so, and a charge's images are corrected for in a model of layered dielectrics. Each charge has the lowest form that a search found near that site with the charge kept at the defect. Where a level lies outside the stack's gap, one of its charges is only metastable, and may lie several eV over a form that gives its carrier to the bands. A layer's band edges are calculated apart, in the same functional on a k-mesh, and lined up by the potential at its inner atoms. They are the bulk material's, and lack a thin layer's confinement, though a monolayer's are those of the lone sheet. A crystal's have r²SCAN's shift from spin–orbit coupling, which nothing else has, and a glass's lie in the tails of its bands. Against 10 measured levels of dangling bonds at Si and SiC under SiO₂, HSE06 was 0.58 eV off on average (28% of the gap). That failed our check, as it did no better between like cases than predicting no change. On Si its +1/0 levels were on average 0.31 eV too low (28%), and its 0/−1 levels 0.13 eV too high (12%). On SiC those of a C adatom over a second-layer C, which may not be the measured centre, were 2.01 eV too high (62%). Against 46 measured levels of main-group defects in bulk crystals, placed in the middle of such stacks' channels, HSE06 gave a value for 43, and was 0.13 eV off on average (7% of the gap). That missed our marks, but beat predicting no change between like cases. Against 24 measured levels of transition metals placed likewise, HSE06 was 0.18 eV off on average (13% of the gap). That passed our check. Against 9 measured levels in insulators, which are less surely assigned, HSE06 gave a value for 7, and was 0.54 eV off on average (8% of the insulator's calculated gap), mostly too low. That missed our marks, but beat predicting no change between like cases. Against 36 measured valence offsets at insulators, HSE06 was 0.73 eV off on average (36% of their size), mostly too low. That missed our marks, but beat predicting no change between like cases. HSE06's isotropic hyperfine couplings were a median of 22% from 9 measured ones. That missed our marks, but beat predicting no change between like cases."], "members": [{"member": "a dangling bond on N, backed by two Si, 0.1 Å into the amorphous Si₃N₄ from interface 2, Si(001) under Si₃N₄ (at H126)", "HSE06": 3.35, "HISS": 3.38, "r²SCAN": 3.66}, {"member": "a dangling bond on N, backed by two Si, 0.7 Å into the Si from interface 1, Si(001) under Si₃N₄ (at H128)", "HSE06": 1.93, "HISS": 1.96, "r²SCAN": 2.1}], "agreement": {"margin": 0.05, "all methods": {"on_each_member's_sign": {"agree": 2, "disagree": 0}, "on_each_pair's_order": {"agree": 1, "disagree": 0}}, "HISS against HSE06": {"on_each_member's_sign": {"agree": 2, "disagree": 0}, "on_each_pair's_order": {"agree": 1, "disagree": 0}, "mean_difference": 0.03, "mean_absolute_difference_as_percent_of_the_mean_size": 1.1, "mean_absolute_difference_in_changes_between_members_as_percent_of_their_mean_size": 0.0}, "r²SCAN against HSE06": {"on_each_member's_sign": {"agree": 2, "disagree": 0}, "on_each_pair's_order": {"agree": 1, "disagree": 0}, "mean_difference": 0.24, "mean_absolute_difference_as_percent_of_the_mean_size": 9.1, "mean_absolute_difference_in_changes_between_members_as_percent_of_their_mean_size": 9.9}}}, {"quantity": "the formation energy of charge −1, in eV, from the site with its H, with atoms exchanged with their elements and the Fermi level at the valence edge of Si", "methods_and_checks": ["Plane-wave PAW DFT, with waves that fade out about a cutoff of 510 eV and end at 561, the one k-point (¼, ¼, ¼) and 0.01 eV of Gaussian smearing. The meta-GGA r²SCAN and the screened hybrid HSE06 each relaxed all the atoms, at a fixed lattice. Each cell is a periodic stack of 200 to 350 atoms or so, and a charge's images are corrected for in a model of layered dielectrics. Each charge has the lowest form that a search found near that site with the charge kept at the defect. Where a level lies outside the stack's gap, one of its charges is only metastable, and may lie several eV over a form that gives its carrier to the bands. A layer's band edges are calculated apart, in the same functional on a k-mesh, and lined up by the potential at its inner atoms. They are the bulk material's, and lack a thin layer's confinement, though a monolayer's are those of the lone sheet. A crystal's have r²SCAN's shift from spin–orbit coupling, which nothing else has, and a glass's lie in the tails of its bands. Against 10 measured levels of dangling bonds at Si and SiC under SiO₂, HSE06 was 0.58 eV off on average (28% of the gap). That failed our check, as it did no better between like cases than predicting no change. On Si its +1/0 levels were on average 0.31 eV too low (28%), and its 0/−1 levels 0.13 eV too high (12%). On SiC those of a C adatom over a second-layer C, which may not be the measured centre, were 2.01 eV too high (62%). Against 46 measured levels of main-group defects in bulk crystals, placed in the middle of such stacks' channels, HSE06 gave a value for 43, and was 0.13 eV off on average (7% of the gap). That missed our marks, but beat predicting no change between like cases. Against 24 measured levels of transition metals placed likewise, HSE06 was 0.18 eV off on average (13% of the gap). That passed our check. Against 9 measured levels in insulators, which are less surely assigned, HSE06 gave a value for 7, and was 0.54 eV off on average (8% of the insulator's calculated gap), mostly too low. That missed our marks, but beat predicting no change between like cases. Against 36 measured valence offsets at insulators, HSE06 was 0.73 eV off on average (36% of their size), mostly too low. That missed our marks, but beat predicting no change between like cases. HSE06's isotropic hyperfine couplings were a median of 22% from 9 measured ones. That missed our marks, but beat predicting no change between like cases."], "members": [{"member": "a dangling bond on N, backed by two Si, 0.1 Å into the amorphous Si₃N₄ from interface 2, Si(001) under Si₃N₄ (at H126)", "HSE06": 2.53, "HISS": 2.86, "r²SCAN": 2.12}, {"member": "a dangling bond on N, backed by two Si, 0.7 Å into the Si from interface 1, Si(001) under Si₃N₄ (at H128)", "HSE06": 1.98, "HISS": 2.28, "r²SCAN": 1.58}], "agreement": {"margin": 0.05, "all methods": {"on_each_member's_sign": {"agree": 2, "disagree": 0}, "on_each_pair's_order": {"agree": 1, "disagree": 0}}, "HISS against HSE06": {"on_each_member's_sign": {"agree": 2, "disagree": 0}, "on_each_pair's_order": {"agree": 1, "disagree": 0}, "mean_difference": 0.315, "mean_absolute_difference_as_percent_of_the_mean_size": 14.0, "mean_absolute_difference_in_changes_between_members_as_percent_of_their_mean_size": 5.5}, "r²SCAN against HSE06": {"on_each_member's_sign": {"agree": 2, "disagree": 0}, "on_each_pair's_order": {"agree": 1, "disagree": 0}, "mean_difference": -0.405, "mean_absolute_difference_as_percent_of_the_mean_size": 18.0, "mean_absolute_difference_in_changes_between_members_as_percent_of_their_mean_size": 1.8}}}]}